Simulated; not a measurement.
{"formula": "Li2BaCd2Ge2", "space_group": "R-3m", "property": "electric field gradients and quadrupole couplings", "method": {"name": "r²SCAN", "program": "dft", "known_error": "In our tests on 74 crystals, 83 quadrupole couplings of various elements lay typically 10% from the measured ones, and within 25% four times in five, though small ones can be far off."}, "notes": ["The gradients are for atoms at rest. Vzz is the tensor's principal value of largest size. A coupling is the size of eQVzz/h, for the isotope's tabulated quadrupole moment Q (Stone, IAEA, INDC(NDS)-0833, 2021)."], "caution": "Some of these results are doubtful; see the notes after them.", "values": {"sites": {"Li": {"Vzz_1e21_V_per_m2": -0.05, "asymmetry": 0.0, "Vzz_axis": "along c (towards a neighbouring Ge)", "isotope": "7Li", "quadrupole_coupling_size_MHz": 0.048, "highest_NQR_line_MHz": 0.024}, "Ba": {"Vzz_1e21_V_per_m2": -0.97, "asymmetry": 0.0, "isotope": "137Ba", "quadrupole_coupling_size_MHz": 5.54, "highest_NQR_line_MHz": 2.77}, "Cd": {"Vzz_1e21_V_per_m2": 15.5, "asymmetry": 0.0}, "Ge": {"Vzz_1e21_V_per_m2": -3.51, "asymmetry": 0.0, "isotope": "73Ge", "quadrupole_coupling_size_MHz": 16.6, "highest_NQR_line_MHz": 2.77}}}, "structure": {"cell": {"a": 4.6, "c": 26.249}, "sites": [["Li", "6c", 0, 0, 0.1429], ["Ba", "3a", 0, 0, 0], ["Cd", "6c", 0, 0, 0.4378], ["Ge", "6c", 0, 0, 0.2474]], "relaxed_in": "r²SCAN", "starting_structure": "a calculated one from the Open Quantum Materials Database"}, "ground_state": {"method": "r²SCAN", "program": "dft", "energy_above_hull_meV_per_atom": 0, "magnetic_order": "none"}, "notes_on_the_results": {"notes": ["At Ba, Cd and Ge, a coarser mesh of k-points may change the gradient by up to a quarter, or by 0.04 × 10²¹ V/m² where it is small."]}, "run_times": {"this_property": ["r²SCAN single point with electric field gradients (7 atoms, 2,916 k-points): 12 s on 16 vCPUs (AMD EPYC).", "r²SCAN single point with electric field gradients (7 atoms, 1,372 k-points): 23 s on 4 vCPUs (AMD EPYC).", "Together these used 4.7 vCPU-minutes."]}}